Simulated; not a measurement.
{"step": "PF* → F* + P*", "face": "RuAl(100)", "about": "Part of a network of reactions for the thermal atomic layer deposition of RuAl on itself. The slab was cut from the crystal at rev-vdW-DF2's lattice (a = 2.993 Å), and is 8.8 Å thick, with its lowest 57% of atoms held and Al outermost. In rev-vdW-DF2 it had the lowest surface energy of 8 endings of 5 low-index faces that aren't polar, each in its smallest cell, at chemical potentials midway between those of the film's equilibria with its two neighbouring solids. In rev-vdW-DF2's tests of this slab with Cl, CO and an adatom, a finer k-mesh than the energies' moved an energy of adsorption by up to 0.02 eV (0.9%), a wider cell (where the site was the same) by 0.02 eV (0.9%), and more held layers by 0.02 eV (1.2%), where the percentages are of those energies' mean size.", "method": "Plane-wave PAW DFT in our DFT code. rev-vdW-DF2 made the structures and vibrations, from starts that learned potentials proposed, and r²SCAN+rVV10, optB88-vdW and RPBE are single points on those structures. optB88-vdW is close kin to rev-vdW-DF2, so their agreement shows little, and RPBE has no dispersion, so it binds large fragments too weakly. A star marks what is adsorbed. Each fragment is alone in its cell on a clean face, where a film that grows is crowded and rough. Energies are electronic, with no zero-point energy unless they say so. The slab is Al48Ru36, with its lowest 48 atoms held, in a cell of 1.07 nm² by 25 Å, with a dipole correction. Its k-mesh is 2×2 shifted for structures and 3×3 for energies, which are extrapolated from a Gaussian smearing of 0.2 eV. Each energy had a search for lower electronic states. rev-vdW-DF2's also tested for a magnet, and the other methods have spin only where it found one. Wavenumbers are with the slab held still, so by the reduced mass the stretch of a bond to one of its atoms is too low, by up to about half where that atom is much the lighter. Reactants and products are each at their lowest found, and apart, from runs that aren't among those timed here. Atoms count as bonded within 1.22 times the sum of their covalent radii plus 0.1 Å, and hollows of different stacking aren't told apart.", "search": "The learned potential PET-MAD began 18 scans and 40 guesses with the bonds half made, and refined the lowest, which it also tried at 24 other places. Another learned potential climbed from 32 copies of the lowest tops. DFT tried 3 of the lowest paths, and a lower one may exist. Moves between sites and conformers are taken to be faster than the step. One calculator jumped between all these structures, which is the likely cause of any warning on its trajectory's energy.", "known_errors": ["Against 15 barriers of small molecules on Ru, Rh, Ir and NiAl, derived from measurements (three are those of functionals that match molecular beams, one of them RPBE), the mean absolute error was 0.41 eV (46% of the mean size) in rev-vdW-DF2, 0.50 (55%) in r²SCAN+rVV10, 0.35 (39%) in optB88-vdW and 0.16 (18%) in RPBE. On average rev-vdW-DF2 put the 7 from the gas 0.56 eV (77%) too low, the 5 splittings on the surface 0.29 eV (31%) too low and the 3 recombinations 0.28 eV (22%) too high. In rev-vdW-DF2, 29 differences between them of over 0.2 eV (0.87 on average) were 58% off, and 86% had the right sign. So rev-vdW-DF2 missed our pass mark (0.2 eV and 25%, with differences under 50% off and 85% right in sign). RPBE met it. Trends between faces are barely tested. No measured case had a halogen, a precursor or a large ligand, or was on Mo or a silicide.", "A random 162 steps were searched again on PET-MAD alone, about three times as hard and from another seed. In rev-vdW-DF2 its top was over 0.1 eV lower (about 14% of a typical barrier) in 24, and that much higher in 11. Only 10 of the lower ones were converged saddles that lead to the products, and those were at most 0.5 eV lower.", "As a test of the program alone, VASP made r²SCAN+rVV10 single points on the same structures for 1099 steps of smaller fragments without spin. Its barriers differed from our DFT code's by a mean 0.004 eV (0.6% of their mean size), and by at most 0.03."], "outcome": "On the lowest proposed path DFT found no saddle, and its start relaxed straight to the products. The top is no stationary point: DFT relaxed it with its reacting coordinates held where PET-MAD's path was highest, and with springs on any other bond within the adsorbate that was about to part.", "top_above_the_reactants_eV": {"r²SCAN+rVV10": 0.03, "RPBE": 0.42}, "reaction_energy_eV": {"rev-vdW-DF2": -2.23, "r²SCAN+rVV10": -2.4, "optB88-vdW": -2.29, "RPBE": -2.12, "range": "0.28 eV, 12% of their mean size (0.17 eV without RPBE)", "signs": "agree"}, "rates": {"about": "By transition-state theory, at kT/h over the highest in free energy of the top and the two sides, with no tunnelling, diffusion or count of equivalent paths. Where two fragments meet, a constant is per site, and is to be multiplied by both coverages. The adsorbate's atoms vibrate harmonically on a rigid slab, with imaginary modes and those under 50 cm⁻¹ raised to that, which understates the entropy of what is loosely bound.", "°C": [200, 300, 400], "forward": {"rev-vdW-DF2_zero_point_change_to_the_top_eV": 0.0, "rev-vdW-DF2_prefactor_over_the_top_at_300_°C_per_s": "1.8e+12", "log10_rate_constant_per_s": {"rev-vdW-DF2": [10.6, 10.9, 11.1], "r²SCAN+rVV10": [12.0, 12.0, 12.1], "optB88-vdW": [10.5, 10.8, 11.1], "RPBE": [7.8, 8.5, 9.1], "range": [4.2, 3.5, 3.0], "range_without_RPBE": [1.5, 1.2, 1.0]}}, "backward": {"rev-vdW-DF2_zero_point_change_to_the_top_eV": 0.0, "rev-vdW-DF2_prefactor_over_the_top_at_300_°C_per_s": "3.4e+12", "log10_rate_constant_per_s": {"rev-vdW-DF2": [-12.9, -8.4, -5.3], "r²SCAN+rVV10": [-13.3, -8.8, -5.6], "optB88-vdW": [-13.6, -9.0, -5.8], "RPBE": [-14.6, -9.8, -6.5], "range": [1.7, 1.4, 1.2], "range_without_RPBE": [0.7, 0.6, 0.5]}}}, "in_rev-vdW-DF2": {"apart": {"PF*": "P to 4 Al", "F*": "F to 1 Al", "P*": "P to 4 Al and 1 Ru"}, "along_the_path": {"top": {"eV_against_the_top_on_the_structures_mesh": 0.0, "parting_F1–P2_Å": 1.69, "bonded": "P to 2 Al and 1 Ru"}, "after": {"eV_against_the_top_on_the_structures_mesh": -1.77, "parting_F1–P2_Å": 3.08, "bonded": "F to 1 Al; P to 4 Al and 1 Ru"}}, "at_the_top": {"bonds_to_the_slab_Å": {"P2–Al(s)": [2.31, 2.31], "P2–Ru(s)": [2.68]}, "own_bonds_Å": {"F1–P2": 1.69}, "bader_charge_e": -1.33, "bader_charges_e": {"F1": -0.84, "P2": -0.49}, "work_function_eV": {"clean": 3.36, "with_it": 3.88}, "d_band_centre_of_the_bonded_atoms_when_clean_eV": -1.24, "largest_move_of_a_slab_atom_Å": 0.22, "wavenumbers_cm-1": "27i 69 139 220 359 610", "structure_Å": "F1 0.00 0.00 2.26; P2 1.24 -0.84 1.49; Ru(s) 0.64 -0.44 -1.10; Al(s) 2.83 0.12 0.11; Al(s) 0.96 -2.67 0.11"}}, "notes": ["Another path has a saddle in rev-vdW-DF2, at +0.28 eV from this top."], "run_times": ["a search for a fragment's poses with the learned potential PET-MAD (86 atoms): 139 s on 16 vCPUs (Intel Xeon).", "a search for a step's saddles with the learned potential PET-MAD (86 atoms): 680 s on 16 vCPUs (AMD EPYC).", "rev-vdW-DF2 search for a saddle and its ends in our DFT code, with the learned potential PET-MAD choosing the steps, 2 runs (86 atoms): 650 to 1,402 s each on 16 vCPUs (Intel Xeon).", "rev-vdW-DF2 relaxation of a slab in our DFT code (84 atoms): 28 s on 16 vCPUs (AMD EPYC).", "rev-vdW-DF2 single point on a slab in our DFT code, with a search for lower electronic states, 3 runs (84 to 86 atoms): 19 to 205 s each on 16 vCPUs (AMD EPYC).", "r²SCAN+rVV10 single point on a slab in our DFT code, with a search for lower electronic states, 2 runs (84 to 86 atoms): 89 to 112 s each on 16 vCPUs (AMD EPYC).", "optB88-vdW single point on a slab in our DFT code, with a search for lower electronic states, 2 runs (84 to 86 atoms): 42 to 121 s each on 16 vCPUs (AMD EPYC, Intel Xeon).", "RPBE single point on a slab in our DFT code, with a search for lower electronic states, 2 runs (84 to 86 atoms): 21 to 40 s each on 16 vCPUs (AMD EPYC, Intel Xeon).", "searches for saddles and their ends with a learned potential, and not DFT (86 atoms): 19 s on one shared H100.", "rev-vdW-DF2 force constants of an adsorbate by finite differences in our DFT code (86 atoms): 117 s on 16 vCPUs (AMD EPYC)."]}